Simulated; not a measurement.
{"formula": "BiNbO4", "space_group": "Cmc2_1", "property": "band gap under pressure", "method": {"name": "r²SCAN, from cells of slightly less and more volume with the shape and atoms relaxed, at 0 K", "program": "dft", "known_error": "In our tests of r²SCAN on nine mostly stiff crystals without moments, the gap's dE/d ln V was on average 1.0 eV from the measured one and its dE/dP 7 meV per GPa, though a soft crystal's error per GPa can be many times that."}, "notes": ["The slopes leave out spin–orbit coupling, which can change them.", "The remaining notes are on the crystal's structure and ground state.", "With spin–orbit coupling a gap in r²SCAN is usually too narrow, so it needn't be nearer the real one than the gap without."], "caution": "Some of these results are doubtful; see the notes after them.", "values": {"gap_slope_with_pressure_meV_per_GPa": null, "gap_slope_with_log_volume_eV": null, "least_direct_gap_slope_with_log_volume_eV": 0.47, "hydrostatic_bulk_modulus_GPa": 70.7}, "structure": {"cell": {"a": 3.915, "b": 15.106, "c": 5.645}, "sites": [["Bi", "4a", 0, 0.1923, 0], ["Nb", "4a", 0, 0.4177, 0.0444], ["O", "4a", 0, 0.0933, 0.582], ["O", "4a", 0, 0.3009, 0.276], ["O", "4a", 0, 0.3241, 0.806], ["O", "4a", 0, 0.4805, 0.3622]], "relaxed_in": "r²SCAN", "starting_structure": "a calculated one from the Open Quantum Materials Database"}, "ground_state": {"method": "r²SCAN", "program": "dft", "energy_above_hull_meV_per_atom": 25, "band_gap_eV": 2.76, "band_gap_with_spin_orbit_eV": 2.61, "magnetic_order": "none"}, "notes_on_the_results": {"notes": ["With 2% less and more volume (steps of 0.02 in ln V), and the shape and atoms relaxed, the pressure changes by +1.48 and −1.35 GPa, which is a bulk modulus of 70.7 GPa. Each 1% of volume changes a by 0.02%, b by 0.47% and c by 0.51%.", "The r²SCAN gap changes by −39 meV when squeezed and by +23 meV when stretched. Those make no single slope, as the bottom of the conduction bands moves to another k-point when squeezed. The squeezed side alone gives a dE/d ln V of 1.96 eV and the stretched side 1.17, and neither counts as a result.", "The least direct gap changes by −11 meV when squeezed and by +8 meV when stretched, so its dE/d ln V is 0.47 eV and its dE/dP is −6.7 meV per GPa.", "Its elastic constants didn't settle whether the structure is mechanically stable, and these results are for it with its symmetry kept.", "A slope of under 1 eV in the volume is within the method's error, so even its sign is unsure.", "The remaining notes are on the crystal's structure and ground state.", "The crystal lies 25 meV per atom above another structure of this formula, a measured one (COD 1532718) in space group Pnna.", "Without spin–orbit coupling, a wide gap in r²SCAN of an oxide of Bi is typically within about 10% of the measured edge of absorption."]}, "run_times": {"this_property": ["r²SCAN relaxation in a fixed cell, 6 runs (12 atoms, 240 k-points): from 43 s (6 steps) to 95 s (12 steps) on 16 vCPUs, summing to 6.0 min.", "r²SCAN single point with band energies, 3 runs (12 atoms, 48 k-points): from 32 s (bands at 51 k-points) to 39 s (bands at 66 k-points) on 4 vCPUs (AMD EPYC), summing to 1.8 min.", "Together these used 1.7 vCPU-hours."]}}